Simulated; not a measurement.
{"formula": "CsHgGeSe3", "space_group": "C2/m", "property": "vacancy", "of": {"defect": "Cs vacancy", "charge": 0}, "method": {"name": "r²SCAN+rVV10 supercell, relaxed in a fixed cell", "program": "dft", "known_error": "In 25 pure metals the vacancy's energy was 0.3 eV from the measured one on average and up to 1.1 eV off, and five vacancies other than O's in compounds with a gap were 0.2 to 1.1 eV too low; no alloy or metallic compound was checked, and of magnetic compounds only two oxides, whose O vacancies were 0.3 and 0.9 eV too high."}, "notes": ["It is in a supercell of 72 atoms that repeats every 12.8 Å.", "In the compound the chemical potential of Cs is at most its element's, and wherever it is lower, the vacancy costs less by as much.", "This functional tends to spread holes that may really be localised, with a distortion and a deep level, and no starting structure was made to localise a single one.", "Only the neutral defect was calculated, though in a crystal with a gap a charged one may cost less.", "The values leave out spin–orbit coupling.", "The remaining notes are on the crystal's structure and ground state.", "The gap in r²SCAN+rVV10 is typically 20 to 30% too narrow, by our tests."], "structure": {"cell": {"a": 12.813, "b": 7.659, "c": 8.173, "beta": 106.6}, "sites": [["Cs", "4i", 0.1666, 0, 0.7245], ["Hg", "4g", 0, 0.2596, 0], ["Ge", "4i", 0.4963, 0, 0.6479], ["Se", "4i", 0.3386, 0, 0.1425], ["Se", "8j", 0.1, 0.2427, 0.313]], "relaxed_in": "r²SCAN+rVV10", "starting_structure": "a calculated one from the Alexandria database"}, "values": {"formation_energy_with_its_atom_put_in_its_element_eV": 4.15, "the_same_with_no_atom_moved_eV": 4.27, "element_as": "bcc Cs (space group Im-3m)", "change_of_net_moment_muB": null}, "ground_state": {"method": "r²SCAN+rVV10", "program": "dft", "energy_above_hull_meV_per_atom": 39, "magnetic_order": "none"}, "notes_on_the_results": {"notes": ["Relaxing moves the nearest atoms: 9 Se by between 0.18 Å inwards and 0.17 Å outwards; 2 Hg by 0.20 Å inwards.", "It has no moment in this cell, where both spins share an odd number of electrons equally, though a lone vacancy would have at least one unpaired. The crystal's gap in r²SCAN+rVV10 is 1.60 eV, and the vacancy leaves 1.0 holes in the valence band or near it. Electrons or holes crowd the band of so small a cell, and an estimate of that, 0.07 eV, has been taken off the energy.", "A learned potential (PET-OMat) gave DFT its first guess, and found no other low minimum by pushing the atoms around this vacancy."]}, "run_times": {"this_property": ["The learned potential PET-OMat, relaxations of a supercell with a vacancy (71 atoms, 1 defect position): 94 s on 16 vCPUs (AMD EPYC).", "r²SCAN+rVV10 relaxation in a fixed cell, 2 runs (3 k-points): 35 s (71 atoms, 8 steps) and 62 s (72 atoms, 5 steps) on 16 vCPUs.", "r²SCAN+rVV10 single point, 4 runs (71 atoms): from 15 s (3 k-points) to 86 s (12 k-points) on 16 vCPUs, summing to 3.1 min.", "r²SCAN+rVV10 single point (12 atoms, 72 k-points): 30 s on 4 vCPUs (Intel Xeon).", "Together these used 1.7 vCPU-hours.", "Its runs, timed or not, include those on the perfect crystal, but not any shared ones behind its element's energy."]}}